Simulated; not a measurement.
{"formula": "UAl3", "space_group": "Pm-3m", "property": "relaxed structure and ground state", "method": {"name": "BEEF-vdW", "program": "VASP 6.6.1", "in_general": "The crystal is relaxed with density functional theory in VASP, a plane-wave PAW code, using BEEF-vdW, a nonlocal van der Waals functional that was trained on molecules, solids and surfaces, with spin. DFT starts from a learned potential's guess (PET-MAD or PET-OMat) where that lies near the starting structure, and from the starting structure too where the guess goes far. A few collinear magnetic orders are tried wherever a moment survives, and the relaxation keeps the starting symmetry unless such an order lowers it. All this is at 0 K, for perfectly ordered crystals, without zero-point energy, spin–orbit coupling or a Hubbard U. VASP gives the energies, forces and stresses, and our own optimiser moves the atoms and the cell, with the stress corrected for the finite cutoff.", "caveats": ["The moments on uranium are the spins alone, without the orbital moment, which opposes the spin and is usually as large or larger. The real moments on uranium, and their order, may be quite different, and in many such metals they vanish.", "Spin–orbit coupling, which is left out, splits the 5f bands of uranium, and DFT can miss strong correlation in them, so the real states at the Fermi level may be quite different."]}, "notes": ["The moments on uranium are the spins alone, without the orbital moment, which opposes the spin and is usually as large or larger. The real moments on uranium, and their order, may be quite different, and in many such metals they vanish.", "Uranium has no stable isotope, so this crystal is radioactive."], "caution": "Some of these results are doubtful; see the notes after them.", "values": {"volume_Å3_per_atom": 19.74, "density_g_per_cm3": 6.71, "formation_energy_eV_per_atom": -0.234, "band_gap_eV": 0.0, "magnetic_order": "antiferromagnetic", "net_spin_moment_μB_per_formula_unit": 0.0, "largest_atomic_spin_moment_μB": 2.29}, "structure": {"cell": {"a": 4.29}, "sites": [["U", "1a", 0, 0, 0], ["Al", "3c", 0, 0.5, 0.5]], "relaxed_in": "BEEF-vdW", "starting_structure": "a calculated one from the Materials Project", "before_relaxation": {"space_group": "Pm-3m", "cell": {"a": 4.28}, "sites": [["U", "1a", 0, 0, 0], ["Al", "3c", 0, 0.5, 0.5]]}}, "notes_on_the_results": {"notes": ["Relaxed UAl₃: space group Pm-3m, 4 atoms in the primitive cell, 19.74 Å³ per atom, 6.71 g/cm³", "Neighbours: U has 12 Al at 3.03 Å [cuboctahedron]. Al has 4 U at 3.03 Å and 8 Al at 3.03 Å [cuboctahedron].", "Formation energy: −0.234 eV per atom, from α-U (space group Cmcm) and fcc Al (space group Fm-3m).", "Magnetism: antiferromagnetic, with no net moment. Spins are opposed in all of the U–U pairs at 4.29 Å and in none at 6.07 Å. The spins form alternating (111) layers, 2.5 Å apart. The moments within atomic spheres, whose radii are about 0.4 of each atom's shortest bond and so grow with it, are U ±2.29 μB.", "This is the lowest state found from five collinear starts. On the structure relaxed from parallel spins, rougher runs with fewer k-points give the states these energies in meV per U, by the share of U–U pairs that are opposed: this order (all at 4.29 Å), −135; 2/3 at 4.29 Å, −58; 1/3 at 4.29 Å, −16.3; parallel, 0. With the full k-points, and relaxed only where that promised a gain, this state lies 146 meV per U below parallel spins. Relaxing this order promised next to no gain, so its structure is the one to which the parallel start relaxed. The list leaves out the state without moments, which lies at +333.", "The fillings of the 5f orbitals in these states weren't compared, so some of the difference between them may not be a coupling of the spins. A test from parallel spins can end in the filling that they have here, and so can't rule that out.", "Band gap (BEEF-vdW): none, so it is a metal. The density of states at the Fermi level, averaged over about 0.1 eV, is 0.84 per eV per atom. Spin–orbit coupling, which is left out, splits the 5f bands of uranium, and DFT can miss strong correlation in them, so the real states at the Fermi level may be quite different."]}, "run_times": {"this_calculation": ["VASP, BEEF-vdW single point, 8 runs: from 11 s (4 atoms, 500 k-points, light settings) to 82 s (8 atoms, 250 k-points, spin-polarised, light settings) on 16 vCPUs, summing to 5.4 min.", "The learned potential PET-OMat, finite-difference Hessian to precondition DFT's relaxation, 2 runs (4 atoms): 6 to 14 s each on 4 vCPUs.", "VASP, BEEF-vdW relaxation, 2 runs (4 atoms, spin-polarised, 3 steps): 96 s (1,372 k-points) and 2.1 min (256 k-points) on 16 vCPUs (AMD EPYC).", "VASP, BEEF-vdW single point with band energies (8 atoms, 7×7×7 k-mesh, bands at 47 k-points, spin-polarised): 1.8 min on 16 vCPUs (AMD EPYC).", "Together these used 2.9 vCPU-hours."]}}